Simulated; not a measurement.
{"formula": "Lu3CdN", "space_group": "Pm-3m", "property": "orbital make-up of the electronic states", "method": {"name": "r²SCAN, with Löwdin's projections of the states", "program": "our DFT code", "known_error": "In our tests on 61 crystals, our DFT code and VASP agreed within 0.05 eV on a centre and 1 point on a share nine times in ten, but another choice of orbitals often changes a share by 10 to 60% of itself, and typically moves a centre by 0.1 eV, or by 0.3 for an early metal's d and 0.7 for a metal's p."}, "notes": ["Our DFT code projects the states on free atoms' orbitals, made orthogonal by Löwdin's method, and our own script averages over energy, so counts and shares are approximate.", "A shell's centre is the mean energy of the middle 80% of its filled states, over all its element's atoms, and its marks are the means around their 10% and 90% points. Its count includes its share of the bonds, so a formally empty shell has one too.", "What a shell has below the lowest energy that is counted, as in the 2s bands of N, O and F, is left out, so its count can be short.", "In our tests against measurement (in arXiv:1505.05245 and arXiv:2007.11150), r²SCAN put the d states of Zn and Cd 1.6 to 3.2 eV too high.", "Energies are from the Fermi level, and states are counted down to −12 eV, or −17 for Cd 4d. A shell may have gaps between its marks, so its centre is a mean and needn't be a level. Weight in a distant band can pull a mark far out, and the centre too.", "Densities of states are of both spins, and are converged to about 5%, except beside narrow peaks and in dips. Those at the Fermi level are averaged over about 0.1 eV, so beside a steep edge they take in its tail.", "The rest of the states lies in shells that aren't named, such as most elements' outer s, or in no orbital, as between the atoms. Most metals' empty p shells aren't projected on, so their neighbours' counts and shares take in part of that weight.", "The d shell of Lu is wide enough to take in part of the neighbours' states, so its weight in the filled states and at the Fermi level can be too high.", "r²SCAN puts Lu's filled 4f levels too high, so their centre is too shallow.", "These states are calculated without spin–orbit coupling, which would split Lu 4f."], "caution": "The crystal's structure or ground state is in some doubt; see the notes after the results.", "structure": {"cell": {"a": 4.67}, "sites": [["Lu", "3c", 0, 0.5, 0.5], ["Cd", "1a", 0, 0, 0], ["N", "1b", 0.5, 0.5, 0.5]], "relaxed_in": "r²SCAN", "starting_structure": "a calculated one, made by putting other elements into a structure from the Materials Project or the Crystallography Open Database and relaxing it with the learned potential PET-OMat"}, "values": {"filled_shells": {"Lu 5d": {"electrons_per_atom": 2.1, "centre_eV": -1.94, "lower_mark_eV": -5.2, "upper_mark_eV": -0.3}, "Lu 4f": {"electrons_per_atom": 14.0, "centre_eV": -4.86, "lower_mark_eV": -5.0, "upper_mark_eV": -4.8}, "Cd 4d": {"electrons_per_atom": 9.9, "centre_eV": -8.26, "lower_mark_eV": -8.3, "upper_mark_eV": -8.2}, "N 2p": {"electrons_per_atom": 4.1, "centre_eV": -4.22, "lower_mark_eV": -5.6, "upper_mark_eV": -2.7}}, "states_at_the_fermi_level_per_eV_per_atom": 0.14, "mean_states_per_eV_per_atom_in_ranges_from_the_fermi_level": {"−1.5 to 0 eV": 0.6, "−0.3 to 0 eV": 0.73, "0 to 0.3 eV": 0.16, "0 to 1.5 eV": 0.35}, "shares_at_the_fermi_level_percent": {"Lu 5d": 93, "Cd 4d": 2, "N 2p": 1, "the rest": 5}, "states_at_the_fermi_level_per_eV_per_atom_of_its_element": {"Lu 5d": 0.22, "Lu 4f": 0.0, "Cd 4d": 0.011, "N 2p": 0.005}}, "ground_state": {"method": "r²SCAN", "program": "our DFT code", "energy_above_hull_meV_per_atom": 0, "magnetic_order": "none"}, "notes_on_the_results": {"notes": ["Within 1.5 eV of the Fermi level the density of states, per eV and atom and averaged over about 0.1 eV, is highest (1.78) at −0.30 eV. It stays above half of that from −0.42 to −0.18 eV. Within 1.5 eV of the Fermi level it is lowest (0.12) at +0.05 eV.", "The remaining notes are on the crystal's structure and ground state.", "The ground state's bands, in r²SCAN, touch or overlap only slightly, and that functional can close a real gap."]}, "run_times": {"this_property": ["Our DFT code, r²SCAN single point with density of states (5 atoms, 8×8×8 k-mesh, 14×14×14 k-mesh for the density of states): 32 s on 4 vCPUs (Intel Xeon)."]}}